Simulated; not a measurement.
{"formula": "FrCdCmSe3", "space_group": "Cmcm", "property": "orbital make-up of the electronic states", "method": {"name": "r²SCAN+rVV10, with Löwdin's projections of the states", "program": "our DFT code", "known_error": "In our tests on 61 crystals, our DFT code and VASP agreed within 0.05 eV on a centre and 1 point on a share nine times in ten, but another choice of orbitals often changes a share by 10 to 60% of itself, and typically moves a centre by 0.1 eV, or by 0.3 for an early metal's d and 0.7 for a metal's p."}, "notes": ["Our DFT code projects the states on free atoms' orbitals, made orthogonal by Löwdin's method, and our own script averages over energy, so counts and shares are approximate.", "A shell's centre is the mean energy of the middle 80% of its filled states, over all its element's atoms, and its marks are the means around their 10% and 90% points. Its count includes its share of the bonds, so a formally empty shell has one too.", "In our tests against measurement (in arXiv:1505.05245 and arXiv:2007.11150), r²SCAN put the d states of Zn and Cd 1.6 to 3.2 eV too high.", "In reality the 5f states of Cm are much changed by spin–orbit coupling and by correlation, which are left out, so their figures are only a rough guide.", "The shares of the highest filled and the lowest empty state are means over any states that are degenerate with them. Those within 0.3 eV can differ, since a flatter band nearby can outweigh that state.", "The rest of the states lies in shells that aren't named, such as most elements' outer s, or in no orbital, as between the atoms. At the lowest empty state it is so large that the named shells are a poor description. Most metals' empty p shells aren't projected on, so their neighbours' counts and shares take in part of that weight.", "The d shell of Cm is wide enough to take in part of the neighbours' states, so its weight in the filled states can be too high.", "These states are calculated without spin–orbit coupling, which would split Se 4p.", "The remaining notes are on the crystal's structure and ground state.", "Nearly all the compounds of Cm and Fr from which the hull is built are copies of like elements' compounds, so a missing competing phase is likelier than usual.", "The gap in r²SCAN+rVV10 is typically 20 to 30% too narrow, by our tests.", "With spin–orbit coupling a gap in r²SCAN+rVV10 is usually too narrow, so it needn't be nearer the real one than the gap without.", "r²SCAN+rVV10 can choose the wrong magnetic order, or give one to a crystal that really has none."], "caution": "The crystal's structure or ground state is in some doubt; see the notes after the results.", "values": {"filled_shells": {"Cd 4d": {"electrons_per_atom": 10.0, "centre_eV": -8.04, "lower_mark_eV": -8.2, "upper_mark_eV": -7.9}, "Cm 6d": {"electrons_per_atom": 1.9, "centre_eV": null, "lower_mark_eV": null, "upper_mark_eV": -1.1}, "Cm 5f": {"electrons_per_atom": 7.2, "centre_eV": -2.48, "lower_mark_eV": -2.6, "upper_mark_eV": -1.8}, "Se 4p": {"electrons_per_atom": 4.9, "centre_eV": -1.58, "lower_mark_eV": -3.4, "upper_mark_eV": -0.4}}, "shares_within_0.3_eV_of_the_valence_band_top_percent": {"Se 4p": 86, "Cm 5f": 9, "Cm 6d": 1, "Cd 4d": 1, "the rest": 3}, "shares_within_0.3_eV_of_the_conduction_band_bottom_percent": {"Cm 5f": 84, "Cm 6d": 5, "Se 4p": 2, "the rest": 8}, "shares_of_the_highest_filled_state_percent": {"Se 4p": 86, "Cm 5f": 11, "Cd 4d": 1, "the rest": 2}, "shares_of_the_lowest_empty_state_percent": {"Se 4p": 13, "Cm 6d": 3, "the rest": 84}}, "structure": {"cell": {"a": 4.318, "b": 16.114, "c": 11.257}, "sites": [["Fr", "4c", 0, 0.2578, 0.25], ["Cd", "4c", 0, 0.542, 0.25], ["Cm", "4a", 0, 0, 0], ["Se", "4c", 0, 0.9424, 0.25], ["Se", "8f", 0, 0.3798, 0.5476]], "relaxed_in": "r²SCAN+rVV10", "starting_structure": "a guess, made by putting other elements into another crystal's structure, with its cell estimated from like compounds, by learned potentials and a fit to DFT's volumes"}, "ground_state": {"method": "r²SCAN+rVV10", "program": "our DFT code", "energy_above_hull_meV_per_atom": 0, "magnetic_order": "antiferromagnetic"}, "notes_on_the_results": {"notes": ["Part of Cm 6d lies far down, among the s bands, which pull its lower mark down to −11.9 eV, and can pull its centre too, which comes out at −3.28 eV, so neither is given as a value.", "Energies are from the valence-band top, and states are counted down to −12 eV, or −17 for Cd 4d, Cm 6d and Se 4p. A shell may have gaps between its marks, so its centre is a mean and needn't be a level. Weight in a distant band can pull a mark far out, and the centre too.", "The remaining notes are on the crystal's structure and ground state.", "The ground state's band edges weren't searched for again with spin–orbit coupling, so its gap with that may be too wide."]}, "run_times": {"this_property": ["Our DFT code, r²SCAN+rVV10 single point with density of states (24 atoms, 3×3×3 k-mesh, 245-point k-mesh for the density of states, spin-polarised): 4.7 min on 16 vCPUs (Intel Xeon)."]}}